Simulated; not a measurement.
{"formula": "Ag15In4Sn", "space_group": "P4/mmm", "property": "orbital make-up of the electronic states", "method": {"name": "r²SCAN, with Löwdin's projections of the states", "program": "our DFT code", "known_error": "In our tests on 61 crystals, our DFT code and VASP agreed within 0.05 eV on a centre and 1 point on a share nine times in ten, but another choice of orbitals often changes a share by 10 to 60% of itself, and typically moves a centre by 0.1 eV, or by 0.3 for an early metal's d and 0.7 for a metal's p."}, "notes": ["Our DFT code projects the states on free atoms' orbitals, made orthogonal by Löwdin's method, and our own script averages over energy, so counts and shares are approximate.", "A shell's centre is the mean energy of the middle 80% of its filled states, over all its element's atoms, and its marks are the means around their 10% and 90% points. Its count includes its share of the bonds, so a formally empty shell has one too.", "Energies are from the Fermi level, and states are counted down to −12 eV, or −17 for In 5s, In 5p, Sn 5s and Sn 5p. A shell may have gaps between its marks, so its centre is a mean and needn't be a level. Weight in a distant band can pull a mark far out, and the centre too.", "Densities of states are of both spins, and are converged to about 5%, except beside narrow peaks and in dips. Those at the Fermi level are averaged over about 0.1 eV, so beside a steep edge they take in its tail.", "The rest of the states lies in shells that aren't named, such as most elements' outer s, or in no orbital, as between the atoms. Most metals' empty p shells aren't projected on, so their neighbours' counts and shares take in part of that weight.", "These states are calculated without spin–orbit coupling, which would split In 5p and Sn 5p.", "The remaining notes are on the crystal's structure and ground state.", "r²SCAN puts grey tin, the reference for Sn, about 0.1 eV per atom too far below white tin, the metal (against the real difference in Mehl et al., arXiv:2010.07168). So a metal's formation energy can be about 0.1 eV too high for each Sn atom, as our fit to measured intermetallics also finds, with a wide scatter. That changes its energy above the hull only where elemental Sn is a competing phase."], "values": {"filled_shells": {"Ag 4d": {"electrons_per_atom": 9.8, "centre_eV": -5.09, "lower_mark_eV": -6.2, "upper_mark_eV": -3.9}, "In 5s": {"electrons_per_atom": 1.4, "centre_eV": -5.97, "lower_mark_eV": -8.4, "upper_mark_eV": -1.4}, "In 5p": {"electrons_per_atom": 2.6, "centre_eV": -3.36, "lower_mark_eV": -6.5, "upper_mark_eV": -0.5}, "Sn 5s": {"electrons_per_atom": 1.7, "centre_eV": -7.38, "lower_mark_eV": -9.5, "upper_mark_eV": -1.8}, "Sn 5p": {"electrons_per_atom": 3.1, "centre_eV": -3.3, "lower_mark_eV": -6.3, "upper_mark_eV": -0.5}}, "states_at_the_fermi_level_per_eV_per_atom": 0.27, "mean_states_per_eV_per_atom_in_ranges_from_the_fermi_level": {"−1.5 to 0 eV": 0.3, "−0.3 to 0 eV": 0.29, "0 to 0.3 eV": 0.28, "0 to 1.5 eV": 0.27}, "shares_at_the_fermi_level_percent": {"In 5p": 38, "Ag 4d": 12, "Sn 5p": 11, "In 5s": 7, "Sn 5s": 2, "the rest": 30}, "states_at_the_fermi_level_per_eV_per_atom_of_its_element": {"Ag 4d": 0.043, "In 5s": 0.097, "In 5p": 0.51, "Sn 5s": 0.086, "Sn 5p": 0.59}}, "structure": {"cell": {"a": 4.191, "c": 21.002}, "sites": [["Ag", "1a", 0, 0, 0], ["Ag", "2e", 0, 0.5, 0.5], ["Ag", "2g", 0, 0, 0.2011], ["Ag", "2g", 0, 0, 0.4004], ["Ag", "4i", 0, 0.5, 0.1015], ["Ag", "4i", 0, 0.5, 0.3009], ["In", "2h", 0.5, 0.5, 0.201], ["In", "2h", 0.5, 0.5, 0.4005], ["Sn", "1c", 0.5, 0.5, 0]], "relaxed_in": "r²SCAN", "starting_structure": "a calculated one from the Alexandria database"}, "ground_state": {"method": "r²SCAN", "program": "our DFT code", "energy_above_hull_meV_per_atom": 20, "magnetic_order": "none"}, "notes_on_the_results": {"notes": ["Within 1.5 eV of the Fermi level the density of states, per eV and atom and averaged over about 0.1 eV, is highest (0.35) at −0.80 eV. Within 1.5 eV of the Fermi level it is lowest (0.24) at +1.00 eV."]}, "run_times": {"this_property": ["Our DFT code, r²SCAN single point with density of states (20 atoms, 243 k-points, 1,024-point k-mesh for the density of states): 89 s on 16 vCPUs (Intel Xeon)."]}}